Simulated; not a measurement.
{"formula": "Sr2ScRuO6", "space_group": "Fm-3m", "property": "lattice thermal conductivity", "of": {"temperature_K": 300}, "method": {"name": "harmonic phonons by finite displacements in r²SCAN", "program": "Our DFT code for the forces and phonopy 4.13 for the interpolation, with our own scripts for the force constants and sums", "known_error": "In our tests of r²SCAN, 11 of 136 crystals with a measured structure had an imaginary mode, and in 7 crystals whose lowest mode was at 20i to 73i cm⁻¹, VASP's lay within 9 cm⁻¹ of it."}, "notes": ["Its magnetic state has less symmetry than its space group, as has any distortion that comes with it, which can split modes, and where it makes two kinds of one named point, the softer is listed.", "The remaining notes are on the crystal's structure and ground state.", "r²SCAN can choose the wrong magnetic order, or give one to a crystal that really has none."], "caution": "Some of these results are doubtful; see the notes after them.", "values": {"conductivity_W_per_m_K": null}, "structure": {"cell": {"a": 7.982}, "sites": [["Sr", "8c", 0.25, 0.25, 0.25], ["Sc", "4a", 0, 0, 0], ["Ru", "4b", 0.5, 0.5, 0.5], ["O", "24e", 0.2576, 0, 0]], "relaxed_in": "r²SCAN", "starting_structure": "a calculated one from the Alexandria database"}, "ground_state": {"method": "r²SCAN", "program": "our DFT code", "energy_above_hull_meV_per_atom": 8, "magnetic_order": "antiferromagnetic"}, "notes_on_the_results": {"notes": ["No conductivity was calculated, since the Boltzmann equation needs every phonon to be real.", "There are imaginary modes at 3 of the 4 wavevectors that were calculated. The lowest calculated mode is 123i cm⁻¹ at Γ. It has 100% of its kinetic energy on O. O moves furthest. So the crystal would distort at 0 K, unless zero-point motion prevents it. Heat can make such a structure stable, which harmonic phonons can't show.", "The remaining notes are on the crystal's structure and ground state.", "The crystal lies 8 meV per atom above another structure of this formula, one from OQMD in space group C2/m.", "Without a U, the gap in r²SCAN of a compound with moments on an open d shell can be several times too narrow.", "The ground state leaves out spin–orbit coupling, which is strong on Ru, and can change or remove the moments, and with them the order and any gap."]}, "run_times": {"this_property": ["Our DFT code, r²SCAN single point, 30 runs (spin-polarised): from 22 s (20 atoms, 256 k-points) to 2.8 min (40 atoms, 128 k-points) on 16 vCPUs, summing to 51 min.", "Our DFT code, PBEsol+U single point, 3 runs (20 atoms, spin-polarised): from 12 s (36 k-points) to 29 s (256 k-points) on 4 vCPUs (AMD EPYC), summing to 56 s.", "Our DFT code, PBEsol+U relaxation (20 atoms, 72 k-points, spin-polarised, 5 steps): 11 s on 16 vCPUs (AMD EPYC).", "Our DFT code, PBEsol+U single point with band energies, 2 runs (20 atoms, 150 k-points, spin-polarised): 19 s (bands at 80 k-points) and 19 s (bands at 19 k-points) on 16 vCPUs (AMD EPYC).", "Our DFT code, PBEsol+U DFPT permittivity and Born charges with their ground state (20 atoms, 96 k-points, further k-points of its own for the field's response, spin-polarised): 40 s on 16 vCPUs (AMD EPYC).", "phonopy, phonon spectrum and thermal properties from given force constants (10 atoms): 3 s on 4 vCPUs (AMD EPYC).", "phonopy, phonon density of states from given force constants (10 atoms): 2 s on 4 vCPUs (AMD EPYC).", "Together these used 14 vCPU-hours."]}}